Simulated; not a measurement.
{"formula": "NaAu(IO3)4", "space_group": "P1", "property": "point defect", "of": {"defect": "S on O's site", "site": ["O", "1a", 0.1112, 0.7863, 0.2296]}, "method": {"name": "r²SCAN supercell at one k-point, searched from several starting structures in PBEsol, corrected for its size, and set against HSE06's band edges", "program": "VASP 6.6.1, with our DFT code for the band edges and the permittivity, and pydefect 0.10.1 for the correction"}, "notes": ["An electron that might trap itself beside it wasn't sought. Only the nearest neighbours are listed, so longer bonds may be left out.", "The remaining notes are on the crystal's structure and ground state.", "A real form can lie above another if it is made at high pressure or temperature. DFT can also misrank two forms, as r²SCAN puts rutile above anatase, and hcp Co above bcc.", "In our tests on compounds of Rh, Ir, Pd, Pt or Au with oxygen or a halogen, the gap in r²SCAN was typically 30 to 50% narrower than HSE06's, which may itself be too wide."], "caution": "Some of these results are doubtful; see the notes after them.", "structure": {"cell": {"a": 5.56, "b": 7.022, "c": 8.223, "alpha": 106.17, "beta": 95.71, "gamma": 110.17}, "sites": [["Na", "1a", -0.0083, -0.007, 0.0094], ["Au", "1a", 0.2297, 0.0044, 0.464], ["I", "1a", 0.3263, 0.6311, 0.1607], ["I", "1a", 0.331, 0.7065, 0.6967], ["I", "1a", 0.6397, 0.3518, 0.8476], ["I", "1a", 0.708, 0.3058, 0.3309], ["O", "1a", 0.0369, 0.382, 0.0881], ["O", "1a", 0.089, 0.7833, 0.5749], ["O", "1a", 0.1112, 0.7863, 0.2296], ["O", "1a", 0.1803, 0.7228, 0.8811], ["O", "1a", 0.3134, 0.233, 0.691], ["O", "1a", 0.3508, 0.2209, 0.3452], ["O", "1a", 0.4657, 0.6452, 0.3725], ["O", "1a", 0.4893, 0.3127, 0.0283], ["O", "1a", 0.6051, 0.9645, 0.7715], ["O", "1a", 0.6492, 0.6214, 0.8821], ["O", "1a", 0.7081, 0.046, 0.221], ["O", "1a", 0.8456, 0.3395, 0.5509]], "relaxed_in": "r²SCAN", "starting_structure": "a measured one from the Crystallography Open Database"}, "values": {"stable_charges": null, "transition_levels": null, "formation_energy_with_fermi_level_at_valence_band_top_eV": null, "formation_energy_with_fermi_level_in_mid_gap_eV": null}, "ground_state": {"method": "r²SCAN", "program": "our DFT code", "energy_above_hull_meV_per_atom": 7, "magnetic_order": "none"}, "notes_on_the_results": {"notes": ["Charges from +2 to −2 were calculated, in a supercell of 72 atoms whose images lie 10.4 Å apart. There, at one mean-value k-point, away from Γ, VASP relaxed 18 defect structures with PBEsol, and then, with r²SCAN, the best at each charge that the defect held. A relaxation stops, often at its first step in the second functional, once it is predicted to gain under 4 meV more in the first or 8 meV in the second, and that gain is counted. One that runs out of steps may have up to 50 meV left. The size correction (after Kumagai and Oba) uses a static permittivity of 7.1 to 10.3 by axis. Of three sites it is on the one that is lowest at a charge of 0, by 0.23 and 0.71 eV in PBEsol. Its other charges were started only there, and on another site its levels may differ. Of the twelve sites that O has, only three were calculated.", "The band edges are HSE06's, by our DFT code, 3.6 eV apart. Aligned by the mean electrostatic potential, HSE06's valence-band top lies 0.65 eV below r²SCAN's, and its conduction-band bottom 0.41 eV above r²SCAN's, whose gap is 2.53 eV with the supercell's settings. These values leave out spin–orbit coupling, which hardly changes the ground state's gap. Unless it is said below, a deep level stays put while those edges move, so its depth changes by that edge's shift.", "The defect's levels aren't settled, since at a charge of −2 a run didn't finish or didn't settle, and at a charge of +2 and +1 the whole cell rearranged. Started from the same rearrangement, the perfect supercell gains nothing that matters in PBEsol, so the rearrangement is the defect's own, and reaches too far for this cell.", "The study goes on without counting those runs of the defect, so none of the numbers below is settled. That leaves no calculated state at a charge of −2, though one there may be stable. It may lie far lower, so any formation energy below may be far too high, and any charge beyond those that were calculated is a guess. As the Fermi level rises through the gap, the defect's charge goes from +2 to 0. (+2/0) lies 1.41 eV above the valence-band top and 2.18 eV below the conduction-band bottom. It takes more than one electron at once (negative U), and there the charge +1 lies 0.31 eV higher.", "At a charge of 0, it has 1 Au at 2.23 Å, 1 I at 2.40 Å and 1 Na at 2.93 Å, where O had 1 I at 1.91 Å, 1 Au at 1.98 Å and 1 Na at 2.78 Å, and lies 0.5 Å off the site. At a charge of +2, it has 1 O at 1.68 Å, where O had 1 I at 1.91 Å and 1 Au at 1.98 Å (of which 1 Au is now 2.24 Å away and 1 I is now 2.48 Å away), and lies 0.3 Å off the site, and 2 O atoms have moved 0.8 to 0.9 Å off their sites.", "Formation energy, not settled: 7.64 eV with the Fermi level in mid-gap (4.82 eV at the valence-band top and 7.64 eV at the conduction-band bottom), with chemical potentials, counted from the elements at 0 K, of −5.98 eV for S and 0.00 eV for O, in equilibrium with solid Au₂O₃ from the Materials Project, solid NaIO₃ from the Materials Project and solid Na₂SO₄ from the Materials Project. By these energies the crystal can't form from I₂ and O₂ at 1000 K and 1 bar (−1.06 eV for I and −1.10 eV for O), so the growth that needs the least of those gases is taken, whether or not it is the best.", "At a charge of +2 the defect can capture an electron from the conduction-band bottom, which frees 1.87 eV. Its luminescence isn't settled, since its levels aren't, so these numbers are only for information. The atoms then move, by 8.7 amu^½ Å in mass-weighted distance, and give 0.97 eV to phonons, so the emission peaks at 0.90 eV. Of that relaxation, 0.21 eV is the correction for the cell's size, mostly for the ions' polarisation beyond it. The motion and its forces are only those within the cell. By the forces that set off that motion, the phonons' mean energy is 30 meV, and so the Huang–Rhys factor is 32. That makes the band 0.40 eV wide at half its height in the cold, and 0.56 eV at 300 K. The two states' parabolas cross 0.21 eV up, which is the classical barrier to capture without light. Any error in HSE06's gap passes into these energies. This capture is at the level (+2/+1), 1.72 eV above the valence-band top and 1.87 eV below the conduction-band bottom. That isn't among the levels above, since the state at a charge of +1 misses being stable by 0.31 eV where it comes nearest. In that state, with one unpaired electron and 83% of the atoms' spin on one S and one O, it has 1 Au at 2.21 Å, 1 I at 2.50 Å and 1 O at 2.53 Å, where O had 1 I at 1.91 Å, 1 Au at 1.98 Å and 1 O at 2.62 Å, and lies 0.3 Å off the site.", "At a charge of +2, +1 and −2 at least one starting structure didn't settle, or rearranged the whole cell, and is left out.", "These further numbers aren't settled. States at a charge of +2 and +1 aren't counted, since the whole cell rearranged. If they are counted, then by r²SCAN's own states, at +2, +1 and 0, (+2/0) lies 1.65 eV above the valence-band top, and the uncounted state at a charge of +1 misses being stable by 0.06 eV.", "The remaining notes are on the crystal's structure and ground state.", "The crystal lies 7 meV per atom above another structure of this formula, a measured one (COD 4336341) in space group P2_1/c."], "on_the_method": {"known_error": "This sort of defect wasn't checked systematically, but donors' levels deeper than 0.1 eV were 0.4 eV from measured ones on average, and anion vacancies' 0.6 eV; formation energies were 0.5 eV off for Schottky and Frenkel pairs, nearly all in halides, and a like calculation of neutral oxygen vacancies was 0.8 eV off."}}, "run_times": {"this_property": ["Our DFT code, r²SCAN single point (18 atoms, 48 k-points): 43 s on 4 vCPUs (Intel Xeon).", "Our DFT code, HSE06 single point with band energies (18 atoms, 48 k-points, bands at 5 k-points): 3.5 min on 16 vCPUs (AMD EPYC).", "Our DFT code, r²SCAN single point with band energies (18 atoms, 72 k-points, bands at 4 k-points): 12 s on 16 vCPUs (AMD EPYC).", "Our DFT code, r²SCAN DFPT Γ-point phonons, permittivity and Born charges with their ground state (18 atoms, 60 k-points, further k-points of its own for the field's response): 1.8 min on 16 vCPUs (AMD EPYC).", "pydefect, finite-size charge corrections, 18 runs: 2 to 4 s each on 4 vCPUs (AMD EPYC), summing to 54 s.", "Its runs, timed or not, include those on the perfect crystal, and any on an element, but not those behind its hull of competing phases."]}}